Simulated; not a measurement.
{"formula": "La3Se4", "space_group": "I-43d", "property": "Bader charges", "method": {"name": "r²SCAN+rVV10, with Bader's analysis of the density", "program": "our DFT code", "known_error": "In our tests on over 100 crystals, our DFT code's and VASP's mean charges of an element differed by 0.01 e in the median, and by about 0.3 e at most, in perchlorates, where our DFT code's match a calculation with all the electrons."}, "notes": ["A Bader charge is not an oxidation state: in a salt it's usually smaller, and in an alloy it also counts how the atoms share the space.", "Our own script averages the atoms' charges, and gives any maximum of the density on a bond between two like atoms of a non-metal or metalloid to those atoms.", "Electrons between the atoms, as in an electride, count as an atom's unless the density has a maximum there."], "structure": {"cell": {"a": 9.057}, "sites": [["La", "12a", 0.375, 0, 0.25], ["Se", "16c", 0.0752, 0.0752, 0.0752]], "relaxed_in": "r²SCAN+rVV10", "starting_structure": "a measured one from the Crystallography Open Database"}, "values": {"mean_charges_e": {"La": 1.72, "Se": -1.29}, "mean_basin_volumes_Å3": {"La": 21.8, "Se": 30.1}}, "ground_state": {"method": "r²SCAN+rVV10", "program": "our DFT code", "energy_above_hull_meV_per_atom": 6, "magnetic_order": "none"}, "run_times": {"this_property": ["Our DFT code, r²SCAN+rVV10 single point with Bader charges (14 atoms, 7×7×7 k-mesh): 49 s on 4 vCPUs (AMD EPYC)."]}}